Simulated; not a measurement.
{"formula": "Fr3Ca2H7", "space_group": "I4/mmm", "property": "electric field gradients and quadrupole couplings", "method": {"name": "r²SCAN", "program": "dft", "known_error": "In our tests on 74 crystals, 83 quadrupole couplings of various elements lay typically 10% from the measured ones, and within 25% four times in five, though small ones can be far off."}, "notes": ["The gradients are for atoms at rest. Vzz is the tensor's principal value of largest size. A coupling is the size of eQVzz/h, for the isotope's tabulated quadrupole moment Q (Stone, IAEA, INDC(NDS)-0833, 2021). A site's number counts its element's sites in the structure's order.", "We haven't compared a gradient at Fr1 and Fr2 with measurement, so the known error doesn't cover it.", "Our tests had no ²H.", "The values leave out spin–orbit coupling.", "The remaining notes are on the crystal's structure and ground state.", "Nearly all the compounds of Fr from which the hull is built are copies of like elements' compounds, so a missing competing phase is likelier than usual.", "The gap in r²SCAN is typically 20 to 30% too narrow, by our tests."], "structure": {"cell": {"a": 4.635, "c": 25.141}, "sites": [["Fr", "2a", 0, 0, 0], ["Fr", "4e", 0, 0, 0.1867], ["Ca", "4e", 0, 0, 0.4073], ["H", "2b", 0, 0, 0.5], ["H", "4e", 0, 0, 0.3165], ["H", "8g", 0, 0.5, 0.0936]], "relaxed_in": "r²SCAN", "starting_structure": "a guess, made by putting other elements into another crystal's structure, with its cell estimated from like compounds, by learned potentials and a fit to DFT's volumes"}, "values": {"sites": {"Fr1": {"Vzz_1e21_V_per_m2": -0.158, "asymmetry": 0.0}, "Fr2": {"Vzz_1e21_V_per_m2": 0.96, "asymmetry": 0.0}, "Ca": {"Vzz_1e21_V_per_m2": -0.62, "asymmetry": 0.0, "Vzz_axis": "along c (towards a neighbouring H)", "isotope": "43Ca", "quadrupole_coupling_size_MHz": 0.613, "highest_NQR_line_MHz": 0.131}, "H1": {"Vzz_1e21_V_per_m2": 0.33, "asymmetry": 0.0, "isotope": "2H", "quadrupole_coupling_size_MHz": 0.023, "highest_NQR_line_MHz": 0.017}, "H2": {"Vzz_1e21_V_per_m2": 0.184, "asymmetry": 0.0, "isotope": "2H", "quadrupole_coupling_size_MHz": 0.013, "highest_NQR_line_MHz": 0.01}, "H3": {"Vzz_1e21_V_per_m2": 0.35, "asymmetry": 0.0, "isotope": "2H", "quadrupole_coupling_size_MHz": 0.024, "highest_NQR_line_MHz": 0.018}}}, "ground_state": {"method": "r²SCAN", "program": "dft", "energy_above_hull_meV_per_atom": 5, "magnetic_order": "none"}, "run_times": {"this_property": ["r²SCAN single point with electric field gradients (12 atoms, 128 k-points): 5 s on 4 vCPUs (AMD EPYC)."]}}